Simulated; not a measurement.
{"formula": "Ti4PdZn3", "space_group": "Pmma", "property": "Bader charges", "method": {"name": "r²SCAN, with Bader's analysis of the density", "program": "our DFT code", "known_error": "In our tests on over 100 crystals, our DFT code's and VASP's mean charges of an element differed by 0.01 e in the median, and by about 0.3 e at most, in perchlorates, where our DFT code's match a calculation with all the electrons."}, "notes": ["Sites are numbered by element in the order of the structure's list, and are given only where an element's atoms differ by 0.05 e or more.", "A Bader charge is not an oxidation state: in a salt it's usually smaller, and in an alloy it also counts how the atoms share the space.", "Our own script averages the atoms' charges, and gives any maximum of the density on a bond between two like atoms of a non-metal or metalloid to those atoms.", "Electrons between the atoms, as in an electride, count as an atom's unless the density has a maximum there.", "The remaining notes are on the crystal's structure and ground state.", "r²SCAN can give a metal moments that are too large, or that the real one lacks, and can choose the wrong order."], "structure": {"cell": {"a": 9.048, "b": 5.697, "c": 4.794}, "sites": [["Ti", "4g", 0, 0.2512, 0], ["Ti", "4k", 0.25, 0.2516, 0.3437], ["Pd", "2c", 0, 0, 0.5], ["Zn", "2d", 0, 0.5, 0.5], ["Zn", "2e", 0.25, 0, 0.8353], ["Zn", "2f", 0.25, 0.5, 0.8406]], "relaxed_in": "r²SCAN", "starting_structure": "a calculated one from the Alexandria database"}, "values": {"mean_charges_e": {"Ti": 1.06, "Pd": -1.62, "Zn": -0.87}, "charges_of_unlike_sites_e": {"Zn1": -0.85, "Zn2": -0.8, "Zn3": -0.96}, "mean_basin_volumes_Å3": {"Ti": 12.0, "Pd": 22.2, "Zn": 17.8}}, "ground_state": {"method": "r²SCAN", "program": "our DFT code", "energy_above_hull_meV_per_atom": 37, "magnetic_order": "antiferromagnetic"}, "run_times": {"this_property": ["Our DFT code, r²SCAN single point with Bader charges (32 atoms, 192 k-points, spin-polarised): 2.3 min on 16 vCPUs (Intel Xeon)."]}}